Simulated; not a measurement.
{"formula": "LiCaCoF6", "space_group": "C2/c", "property": "electronic permittivity and Born charges", "method": {"name": "HSE06 perturbation theory, with the ions held, on the structure from r²SCAN+U (U = 2.3 eV on Co), in its magnetic order", "program": "dft", "known_error": "In our tests of HSE06 on 15 magnetic insulators, beside four in which it gave no value or didn't finish, the electronic permittivity was typically 6% from the measured one, and no crystal's mean error was much over 10%, except in two compounds of Eu, whose values were 20 and 51% too high."}, "notes": ["The indices and the reflectance, at normal incidence, hold well below the gap and above the vibrations, and the polarisability is by Clausius and Mossotti's relation. A single permittivity is a mean over directions, and the single index and the reflectance follow from the mean electronic permittivity. The principal indices are listed lowest first, and the birefringence is their spread.", "Tensors have x along a and y in the plane of a and b, and a Born tensor is that of the atom at its site's listed position, with a row for each direction of the field. An element's sites are numbered in the structure's order.", "The remaining notes are on the crystal's structure and ground state.", "In our tests on five chlorides and bromides, the gap in r²SCAN with a U was up to 1.5 eV too narrow. We have tested no fluoride, whose gap may be several eV too narrow.", "r²SCAN+U can choose the wrong magnetic order, or give one to a crystal that really has none.", "With a U, an order of the d orbitals can distort a crystal far more than it really does."], "caution": "Some of these results are doubtful; see the notes after them.", "structure": {"cell": {"a": 5.115, "b": 8.706, "c": 9.84, "beta": 90.2}, "sites": [["Li", "4e", 0, 0.3306, 0.25], ["Ca", "4a", 0, 0, 0], ["Co", "4e", 0, 0.6668, 0.25], ["F", "8f", 0.1446, 0.493, 0.8599], ["F", "8f", 0.1697, 0.1849, 0.8611], ["F", "8f", 0.1872, 0.1744, 0.3602]], "relaxed_in": "r²SCAN+U (U = 2.3 eV on Co)", "starting_structure": "a calculated one from the Materials Project"}, "values": {"electronic_permittivity": 2.26, "refractive_index": 1.5, "principal_refractive_indices": [1.49, 1.509, 1.512], "birefringence": 0.022, "reflectance_below_the_gap": 0.041, "electronic_polarisability_Å3_per_formula_unit": 7.74, "electronic_permittivity_tensor": [[2.27, 0, 0.02], [0, 2.29, 0], [0.02, 0, 2.23]], "born_charges_e": [{"site": "Li", "mean": 1.04, "tensor": [[1.14, 0, -0.01], [0, 1.19, 0], [0.01, 0, 0.81]]}, {"site": "Ca", "mean": 2.53, "tensor": [[2.44, -0.2, 0.02], [0.24, 2.4, 0.02], [0, 0.01, 2.74]]}, {"site": "Co", "mean": 3.15, "tensor": [[3.21, 0, 0.08], [0, 3.32, 0], [0.09, 0, 2.94]]}, {"site": "F1", "mean": -1.15, "tensor": [[-1.13, -0.36, -0.47], [-0.26, -1.24, -0.31], [-0.39, -0.3, -1.07]]}, {"site": "F2", "mean": -1.1, "tensor": [[-0.88, 0.1, -0.02], [0.18, -1.34, 0.5], [-0.07, 0.5, -1.08]]}, {"site": "F3", "mean": -1.12, "tensor": [[-1.38, -0.09, 0.44], [-0.06, -0.87, 0.18], [0.42, 0.2, -1.1]]}]}, "ground_state": {"method": "r²SCAN+U", "program": "dft", "energy_above_hull_meV_per_atom": 7, "magnetic_order": "antiferromagnetic", "kind_of_order_is_decided_in_this_method": false}, "notes_on_the_results": {"notes": ["The structure's stability wasn't tested in HSE06. In r²SCAN+U a vibration at Γ is imaginary, at 63i cm⁻¹.", "The remaining notes are on the crystal's structure and ground state.", "The crystal's relaxation began in space group P-31c with 18 atoms in the primitive cell, and didn't keep that symmetry.", "The magnetic order is undecided, since the lowest states are too close to rank with confidence.", "The gap depends on the order: in r²SCAN+U and on the same k-points, another state, with a net moment of 4.0 μB per formula unit, has a gap that is 0.06 eV narrower."]}, "run_times": {"this_property": ["HSE06 single point (18 atoms, 24 k-points, spin-polarised): 2.8 min on 16 vCPUs (AMD EPYC).", "HSE06 DFPT permittivity and Born charges with their ground state (18 atoms, 24 k-points, further k-points of its own for the field's response, spin-polarised): 3.1 min on 32 vCPUs (AMD EPYC).", "Together these used 2.4 vCPU-hours."]}}